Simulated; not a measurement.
{"formula": "TiRuSi", "space_group": "Pnma", "property": "optical response and colour of a metal", "method": {"name": "r²SCAN", "program": "dft", "known_error": "In our tests on 21 metals, its reflectance near 633 nm missed the measured one by 4 percentage points in the median, but by 19 to 28 in copper, TiN and AuAl₂, and in an earlier test by 38 in VN."}, "notes": ["The spectrum is that of independent particles, without local fields or spin–orbit coupling. The free electrons' damping isn't calculated, but taken as 0.1 eV. The transitions between bands are smeared by 0.1 eV, and their lifetimes, which would smooth peaks and dips, are left out.", "A reflectance is a flat surface's at normal incidence, and the colour is that of its mirror reflection in daylight. They and ε are means over polarisations. The film is free-standing and has that mean ε, and the sunlight is AM1.5G. The sphere is far smaller than the wavelength, and a value for a range is a mean over photon energy.", "The remaining notes are on the crystal's structure and ground state.", "The crystal lies 55 meV per atom above another structure of this formula, a measured one (COD 1523929) in space group Ima2.", "A real form can lie above another if it is made at high pressure or temperature. DFT can also misrank two forms, as r²SCAN puts rutile above anatase, and hcp Co above bcc."], "caution": "Some of these results are doubtful; see the notes after them.", "values": {"unscreened_plasma_energy_of_free_electrons_eV": null, "polarisation_of_plasmon_and_onset": "none, as they are those of the mean ε", "lowest_plasmon_eV": null, "interband_onset_eV": null, "reflectance_percent": {"450 nm": 54, "550 nm": 54, "633 nm": 54, "650 nm": 54}, "permittivity_at_633_nm": {"ε1": 10, "ε2": 27}, "interband_ε2": {"0.5 eV": 36, "0.75 eV": 35, "1 eV": 35, "1.25 eV": 30, "1.5 eV": 30, "2 eV": 27, "3 eV": 18, "5 eV": 10}, "colour_CIELAB": {"L*": 79, "a*": -1, "b*": 0, "C*": 1}, "sunlight_absorbed_by_an_opaque_piece_percent": 45, "daylight_through_a_10_nm_film_percent": 17, "width_of_hyperbolic_range_eV": 0.0, "absorption_of_a_small_sphere_in_water_um2_per_um3": {"400 to 700 nm": 10, "700 to 1350 nm": 3.4}, "mean_interband_ε2_from_800_to_2500_nm": 33}, "structure": {"cell": {"a": 6.122, "b": 3.973, "c": 7.114}, "sites": [["Ti", "4c", 0.0086, 0.25, 0.1922], ["Ru", "4c", 0.163, 0.25, 0.5559], ["Si", "4c", 0.2775, 0.25, 0.8796]], "relaxed_in": "r²SCAN", "starting_structure": "a calculated one from the Materials Project"}, "ground_state": {"method": "r²SCAN", "program": "dft", "energy_above_hull_meV_per_atom": 55, "magnetic_order": "none"}, "notes_on_the_results": {"notes": ["In this method it is a semimetal, whose few free carriers depend on how the Fermi level is smeared. Their plasma energy comes out about 1.4 eV (1.2 along a, 1.5 along b and 1.5 along c), which is too rough to count as a value, and the plasmon gets none either.", "Up to 8 eV, the mean ε₂ of the transitions between bands has a local peak of 38 at 0.6 eV. It is already over 1 at 0.3 eV, the lowest energy that is looked at, so no onset is given.", "At 633 nm, depending on the polarisation, it reflects 54% along a, 52% along b and 56% along c, a contrast of 4 points.", "The absorption of a small sphere of it in water has no strong, clear peak between 0.5 and 5 eV, but rises to 50 μm² per μm³ by 5 eV. The sphere's plasmon needs ε₁ near −3.5 and a small ε₂.", "From 2.64 eV to 3.61 eV, ε₁ is negative for one polarisation and positive for another, and that is the widest of several such stretches. But to count as hyperbolic it has to be larger in size than ε₂ in both, and no such range is 0.05 eV wide. Within that stretch it comes nearest at 3.40 eV, where ε is −2.4 + 15i along a, 2.7 + 17i along b and −2.1 + 20i along c."]}, "run_times": {"this_property": ["r²SCAN single point with independent-particle optics (12 atoms, 360 k-points, 94 empty bands): 32 min on 4 vCPUs (AMD EPYC)."]}}